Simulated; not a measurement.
{"material": "HfSe₂ on BiTeI", "family": "stacked monolayers of unlike semiconductors", "design": {"first": "BiTeI", "second": "HfSe2"}, "what": "The band offsets of one monolayer on another. The barrier for an electron is the second sheet's conduction edge less the first's, and for a hole the first's valence edge less the second's. Where a sheet's two faces are of different elements, the one named last faces the other sheet. A polar sheet's free structure may be given either way up. No sheet's stability was tested. Structures are Cartesian, in Å.", "method": "The programs are VASP 6.6.1 (our patched build r9) and our DFT code, both without spin polarisation. Each free sheet is relaxed in r²SCAN+rVV10 in VASP, within its structure type, after a rough relaxation in PBEsol. Its band edges against the vacuum are from HSE06 in VASP, plus a shift by spin–orbit coupling. Its r²SCAN edges, which are given for comparison, are also VASP's, without the coupling. For BiTeI, the spin–orbit shift is the difference between HSE06's bands with and without the coupling, in our DFT code. That sheet's bands are then interpolated onto a finer k-mesh, with the help of r²SCAN's bands with the coupling, also from our DFT code. The rise in the vacuum level across BiTeI is from HSE06 in VASP, plus what the coupling adds to it in our DFT code's HSE06. For HfSe₂, the spin–orbit shift is from r²SCAN in VASP. A slightly strained common cell gives the spacing, the binding and the dipole that joining makes, which is added to the offsets. The stack is relaxed in r²SCAN+rVV10 in VASP, with no dipole correction. Its binding and dipole are from single points in r²SCAN+rVV10 in our DFT code, with a dipole correction and without spin–orbit coupling. The common cell stands for a twisted or incommensurate stack, on which the spacing and binding depend. The sheets' mixing of states and screening of each other are left out, as are excitons, and an alloy is one ordered cell. The check against measurements used only VASP, with spin–orbit shifts from r²SCAN, so the steps in our DFT code are untested against measurement.", "check_against_measurements": {"summary": "No barrier for electrons was scored against a measurement in this family. Five between dichalcogenides of Mo, W or Pt were missed by 0.07 eV on average (Baranowski 2017, Li 2021, Catanzaro 2023, Zhao 2024, Zhang 2025). The one that was found for another sheet, from MoS₂ into BN, is converted from two measurements for holes that disagree (Xing 2020, Huberich 2026), and the calculation is 1.3 eV under their mean. The barrier for holes failed its check, mostly through doubtful measurements that it missed by up to 2.8 eV, as from WSe₂ into SnS₂ (Zribi 2019). It was 0.4 to 0.5 eV too small into BN from three dichalcogenides (Ulstrup 2019, Sushko 2020, Magorrian 2022), and 0.4 too large from MoSe₂ into PbI₂ (Xiao 2020). From WS₂ into GaS it is 0.97 eV, against 0.58 for stoichiometric GaS and 0.92 for a sulphur-poor film (Lu 2021). The least change below is a guess from those misses. No binding energy was checked.", "properties": {"barrier for electrons": {"bar": "unchecked", "least_change_taken_as_resolved": "0.6 eV"}}, "failed": {"barrier for holes": "an error in a change of 1.12 eV, against a bar of 0.35 and 1.07 for predicting no change, mostly through three doubtful measurements among nine"}}, "caution": "Some of these results are doubtful; see the notes after them.", "first": {"name": "BiTeI", "formula": "BiTeI", "structure_type": "octahedra, like CdI₂", "edges_against_the_facing_vacuum_eV": {"r2SCAN": {"valence": -6.195, "conduction": -4.311}, "HSE06": {"valence": -6.44, "conduction": -4.316}, "HSE06_with_spin_orbit_shift": {"valence": -6.296, "conduction": -5.323}}, "edges_in_this_cell's_zone": ["0.24 Å⁻¹ from Γ", "0.07 Å⁻¹ from Γ"], "gap_eV": 0.974, "least_direct_gap_eV": 1.144, "vacuum_rise_from_far_to_facing_side_eV": 0.572, "before_relaxing": {"symbols": ["I", "Bi", "Te"], "cell": [[4.3043, 0.0, 0.0], [-2.15215, 3.727633, 0.0], [0.0, 0.0, 17.378938]], "positions": [[0.0, 2.485089, 7.0], [0.0, 0.0, 8.698362], [2.15215, 1.242544, 10.378938]]}, "relaxed": {"symbols": ["I", "Bi", "Te"], "cell": [[4.355657, 0.0, 0.0], [-2.177829, 3.77211, 0.0], [0.0, 0.0, 17.788384]], "positions": [[-0.0, 2.51474, 7.0], [-0.0, 0.0, 9.077752], [2.177829, 1.25737, 10.788384]]}}, "second": {"name": "HfSe2", "formula": "HfSe2", "structure_type": "octahedra, like CdI₂", "edges_against_the_facing_vacuum_eV": {"r2SCAN": {"valence": -5.887, "conduction": -4.928}, "HSE06": {"valence": -6.115, "conduction": -4.794}, "HSE06_with_spin_orbit_shift": {"valence": -5.924, "conduction": -4.792}}, "edges_in_this_cell's_zone": ["Γ", "M"], "gap_eV": 1.132, "least_direct_gap_eV": 2.052, "vacuum_rise_from_far_to_facing_side_eV": -0.0, "before_relaxing": {"symbols": ["Se", "Hf", "Se"], "cell": [[3.861, 0.0, 0.0], [-1.9305, 3.343724, 0.0], [0.0, 0.0, 17.046895]], "positions": [[-0.0, 2.229149, 7.0], [0.0, 0.0, 8.523448], [1.9305, 1.114575, 10.046895]]}, "relaxed": {"symbols": ["Se", "Hf", "Se"], "cell": [[3.752469, 0.0, 0.0], [-1.876235, 3.249734, 0.0], [0.0, 0.0, 17.114778]], "positions": [[-0.0, 2.166489, 7.0], [-0.0, 0.0, 8.557389], [1.876235, 1.083245, 10.114778]]}}, "alignment": "type II, with electrons in BiTeI and holes in HfSe₂, 0.55 eV apart", "barriers_from_first_into_second_eV": {"electron": 0.578, "hole": -0.42}, "stack": {"principal_strains": [[-0.0026, -0.0026], [0.0026, 0.0026]], "spacing_A": 3.575, "rigid_binding_meV_per_A2": 11.72, "rise_of_second_sheet_by_the_dipole_eV": 0.047, "before_relaxing": {"symbols": ["I", "Bi", "Te", "I", "Bi", "Te", "I", "Bi", "Te", "Se", "Hf", "Se", "Se", "Hf", "Se", "Se", "Hf", "Se", "Se", "Hf", "Se"], "cell": [[7.524605, 0.0, 0.0], [3.762302, 6.516499, 0.0], [0.0, 0.0, 24.377162]], "positions": [[6.270504, 2.172166, 10.788384], [7.524605, 4.344333, 8.710632], [5.016403, 4.344333, 7.0], [2.508201, 0.0, 10.788384], [3.762302, 2.172166, 8.710632], [1.2541, 2.172167, 7.0], [2.508201, 4.344333, 10.788384], [0.0, 0.0, 8.710632], [5.016403, 0.0, 7.0], [4.072302, 2.342166, 17.377162], [2.191151, 3.428249, 15.819773], [2.191151, 1.256082, 14.262384], [7.834604, 2.342166, 17.377162], [5.953454, 3.428249, 15.819773], [5.953454, 1.256082, 14.262384], [5.953453, 5.600416, 17.377162], [0.31, 0.17, 15.819773], [4.072302, 4.514332, 14.262384], [9.715755, 5.600416, 17.377162], [4.072302, 0.17, 15.819773], [7.834605, 4.514332, 14.262384]]}, "relaxed": {"symbols": ["I", "Bi", "Te", "I", "Bi", "Te", "I", "Bi", "Te", "Se", "Hf", "Se", "Se", "Hf", "Se", "Se", "Hf", "Se", "Se", "Hf", "Se"], "cell": [[7.524605, 0.0, 0.0], [3.762302, 6.516499, 0.0], [0.0, 0.0, 24.474787]], "positions": [[6.272734, 2.177716, 10.791803], [7.524065, 4.343899, 8.717383], [5.015387, 4.344134, 7.000125], [2.509591, -0.005199, 10.7961], [3.762774, 2.172591, 8.713051], [8.779423, 2.171092, 7.000007], [10.029722, 4.343981, 10.798059], [0.000469, -0.000318, 8.713054], [5.017122, 0.001046, 7.0], [4.072046, 2.34271, 17.474368], [2.191112, 3.428642, 15.92178], [2.190031, 1.259868, 14.371688], [7.834452, 2.342865, 17.474491], [5.953649, 3.428132, 15.921432], [5.951704, 1.252146, 14.376683], [5.953545, 5.600619, 17.474787], [0.310251, 0.169683, 15.920557], [4.075372, 4.514735, 14.367916], [9.715496, 5.599998, 17.474661], [4.071874, 0.169447, 15.921196], [7.833642, 4.514198, 14.363627]]}}, "notes_on_the_results": {"warnings": ["One barrier is too near zero for this method to settle the type of alignment."]}, "run_times": ["HSE06 bands of a free sheet in our DFT code, on 12×12 k-points (3 atoms): 35 s on 16 vCPUs (Intel Xeon).", "HSE06 bands of a free sheet with spin–orbit coupling in our DFT code, on 12×12 k-points (3 atoms): 598 s on 16 vCPUs (Intel Xeon).", "r²SCAN bands of a free sheet with spin–orbit coupling in our DFT code, on 24×24 k-points (3 atoms): 79 s on 16 vCPUs (Intel Xeon).", "single point in r²SCAN+rVV10, in our DFT code, 3 runs (9 to 21 atoms): 16 to 91 s each on 8 vCPUs (AMD EPYC, Intel Xeon)."]}